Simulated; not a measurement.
{"formula": "Na2TlAsCl6", "space_group": "R3", "property": "relaxed structure and formation energy", "method": {"name": "r²SCAN+rVV10", "program": "our DFT code"}, "notes": ["A learned potential took the relaxation's first steps, and DFT finished it. No distortion of lower symmetry was looked for, except any that an order of spins or orbitals brings, so the crystal may be unstable against one.", "The values with spin–orbit coupling rest on a further run, with no atom moved. All the others leave it out. In our tests on six compounds, our DFT code and VASP differed by 0.01 eV per atom on average in the coupling's effect on the formation energy.", "The hull is built from a list of measured and predicted phases of these elements, in the same method. Most of those were relaxed by a learned potential and then loosely by DFT, which in a few left the potential's cell as it was.", "Without spin–orbit coupling, which lowers free atoms of Tl, Pb, Bi and Po, the cohesive energy is too high.", "A label such as Na1 counts that element's sites, in the structure's order.", "The formation energy is relative to bcc Na, hcp Tl, grey As and Cl₂ molecules.", "Our list of phases has no other structure of this formula, so none was compared.", "Without spin–orbit coupling, the gap in r²SCAN+rVV10 of a halide of Tl or Pb is typically about 10% too narrow.", "With spin–orbit coupling a gap in r²SCAN+rVV10 is usually too narrow, so it needn't be nearer the real one than the gap without."], "values": {"formation_energy_eV_per_atom": -1.4, "energy_above_hull_meV_per_atom": 68, "cohesive_energy_eV_per_atom": 2.96, "band_gap_eV": 3.19, "gap_is_direct": false, "least_direct_gap_eV": 3.23, "density_g_per_cm3": 3.37, "volume_Å3_per_atom": 26.48, "magnetic_order": "none", "formation_energy_with_spin_orbit_eV_per_atom": -1.382, "band_gap_with_spin_orbit_eV": 2.95, "least_direct_gap_with_spin_orbit_eV": 2.98, "dimensions_of_bonding": 3, "is_polar": true, "nearest_neighbours_Å": {"As–Cl": 2.47, "Na–Cl": 2.73, "Tl–Cl": 3.06}, "neighbours": {"Na1": "6 Cl (3 at 2.74 and 3 at 2.79 Å) [NaCl₆ octahedron, angles 76 to 97°]", "Na2": "6 Cl (3 at 2.73 and 3 at 2.89 Å) [NaCl₆ octahedron, angles 71 to 101°]", "Tl": "6 Cl (3 at 3.06 and 3 at 3.25 Å) [TlCl₆ octahedron, angles 79 to 106°]", "As": "6 Cl (3 at 2.47 and 3 at 2.57 Å) [AsCl₆ octahedron, angles 85 to 97°]", "Cl1": "1 As at 2.57 Å, 2 Na at 2.73 and 2.79 Å and 1 Tl at 3.25 Å", "Cl2": "1 As at 2.47 Å, 2 Na at 2.74 and 2.89 Å and 1 Tl at 3.06 Å"}, "shortest_distances_of_other_pairs_Å": {"Na–Tl": 3.64}, "lowest_mixture_of_other_formulas": [{"formula": "Tl3As2Cl9", "space_group": "P321", "share_of_atoms": 0.467, "formation_energy_eV_per_atom": -1.048, "structure_is_by_analogy": true}, {"formula": "NaCl", "space_group": "Fm-3m", "share_of_atoms": 0.4, "formation_energy_eV_per_atom": -2.147, "structure_is_from": "the Materials Project"}, {"formula": "AsCl3", "space_group": "P2_12_12_1", "share_of_atoms": 0.133, "formation_energy_eV_per_atom": -0.905, "structure_is_from": "the Materials Project"}], "energy_above_that_mixture_meV_per_atom": 68}, "structure": {"cell": {"a": 6.958, "c": 18.95}, "sites": [["Na", "3a", 0, 0, 0], ["Na", "3a", 0, 0, 0.4752], ["Tl", "3a", 0, 0, 0.1919], ["As", "3a", 0, 0, 0.6686], ["Cl", "9b", 0.0034, 0.311, 0.7427], ["Cl", "9b", 0.0553, 0.7532, 0.5881]], "relaxed_in": "r²SCAN+rVV10", "before_relaxation": {"source": "a calculated one from the Alexandria database", "space_group": "R3", "cell": {"a": 7.124, "c": 19.466}, "sites": [["Na", "3a", 0, 0, 0], ["Na", "3a", 0, 0, 0.4778], ["Tl", "3a", 0, 0, 0.192], ["As", "3a", 0, 0, 0.6739], ["Cl", "9b", 0.0068, 0.3086, 0.7457], ["Cl", "9b", 0.0372, 0.7454, 0.5948]]}}, "notes_on_the_results": {"notes": ["Through its 6 Cl, Na1 shares a face with 1 Tl, edges with 3 As, and corners with 6 Na (Na–Cl–Na 122 to 149°) and 3 Tl. Through its 6 Cl, Na2 shares a face with 1 As, edges with 3 Tl, and corners with 6 Na (Na–Cl–Na 122 to 149°) and 3 As. Through its 6 Cl, Tl shares a face with 1 Na, edges with 3 Na, and corners with 3 Na and 6 As. Through its 6 Cl, As shares a face with 1 Na, edges with 3 Na, and corners with 3 Na and 6 Tl.", "No moments survive from a start with parallel spins.", "The band gap is indirect, from Γ to a point near k = (0.24, −0.2, 0.36). At their nearest, the two edges' k-points lie 0.26 Å⁻¹ apart. The least direct gap lies at Γ. Here k is in the reciprocal axes of the conventional cell."], "on_the_method": {"known_error": "On compounds with a large volume per atom in our tests, it missed measured formation enthalpies by 0.06 eV per atom and volumes by 1.7% on average. Its competing phases and elements may have used any of our builds. Put on one zero, their energies agreed within 0.13 meV per atom in nine of ten, but about one magnetic run in fifty ended in another state."}}, "run_times": {"relaxation_and_ground_state": ["The learned potential PET-MAD, first guess at the structure, which DFT may not use (10 atoms): 21 s on 4 vCPUs (Intel Xeon).", "Our DFT code, r²SCAN+rVV10 single point, 2 runs (10 atoms): 9 s (3×3×3 k-mesh) and 22 s (50 k-points, spin-polarised) on 4 vCPUs (Intel Xeon).", "Our DFT code, r²SCAN+rVV10 relaxation, 2 runs (10 atoms): 8 s (162 k-points, 2 steps) and 15 s (50 k-points, 9 steps) on 16 vCPUs (Intel Xeon).", "Our DFT code, r²SCAN+rVV10 single point with band energies, 3 runs (10 atoms, 50 k-points): from 16 s (bands at 15 k-points) to 23 s (bands at 41 k-points) on 4 vCPUs (Intel Xeon), summing to 56 s.", "Our DFT code, r²SCAN+rVV10+SOC single point with band energies, 2 runs (10 atoms, 3×3×3 k-mesh): 7 s (with a search for the band edges over many further k-points) and 9 s (bands at 10 k-points) on 16 vCPUs (Intel Xeon).", "Together these used 18 vCPU-minutes."]}}